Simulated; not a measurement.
{"formula": "C4H12Cl9NW3", "space_group": "P-3m1", "property": "Bader charges", "method": {"name": "r²SCAN+rVV10, with Bader's analysis of the density", "program": "our DFT code", "known_error": "In our tests on over 100 crystals, our DFT code's and VASP's mean charges of an element differed by 0.01 e in the median, and by about 0.3 e at most, in perchlorates, where our DFT code's match a calculation with all the electrons."}, "notes": ["Sites are numbered by element in the order of the structure's list, and are given only where an element's atoms differ by 0.05 e or more.", "A Bader charge is not an oxidation state: in a salt it's usually smaller, and in an alloy it also counts how the atoms share the space.", "Our own script averages the atoms' charges, and gives any maximum of the density on a bond between two like atoms of a non-metal or metalloid to those atoms.", "The values leave out spin–orbit coupling.", "The remaining notes are on the crystal's structure and ground state.", "Without a U, the gap in r²SCAN+rVV10 of a compound with moments on an open d shell can be several times too narrow.", "The magnetic orders were compared without spin–orbit coupling, which is strong on W, and can change which is lowest.", "r²SCAN+rVV10 can choose the wrong magnetic order, or give one to a crystal that really has none."], "values": {"mean_charges_e": {"N": -1.05, "H": 0.08, "W": 1.39, "C": 0.24, "Cl": -0.56}, "charges_of_unlike_sites_e": {"Cl1": -0.55, "Cl2": -0.52, "Cl3": -0.62}, "mean_basin_volumes_Å3": {"N": 7.3, "H": 6.0, "W": 13.5, "C": 9.5, "Cl": 27.6}}, "structure": {"cell": {"a": 10.676, "c": 8.427}, "sites": [["N", "2d", "1/3", "2/3", 0.286], ["H", "6i", 0.2776, 0.7224, 0.0672], ["H", "6i", 0.4087, 0.5913, 0.4743], ["H", "12j", 0.1267, 0.4798, 0.3013], ["W", "6i", 0.0916, 0.9084, 0.863], ["C", "2d", "1/3", "2/3", 0.1085], ["C", "6i", 0.4096, 0.5904, 0.3452], ["Cl", "6g", 0.3194, 0, 0], ["Cl", "6i", 0.1041, 0.8959, 0.321], ["Cl", "6i", 0.1992, 0.8008, 0.6958]], "relaxed_in": "r²SCAN+rVV10", "starting_structure": "a calculated one from the Materials Project"}, "ground_state": {"method": "r²SCAN+rVV10", "program": "our DFT code", "energy_above_hull_meV_per_atom": 74, "magnetic_order": "antiferromagnetic"}, "notes_on_the_results": {"notes": ["The basins leave out 2% of the cell, where the density is under 0.001 electrons per bohr³."]}, "run_times": {"this_property": ["Our DFT code, r²SCAN+rVV10 single point with Bader charges (58 atoms, 60 k-points, spin-polarised): 4.1 min on 16 vCPUs (Intel Xeon)."]}}